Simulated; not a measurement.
{"step": "H in the O vacancy → the vacancy + H on a nearby anion, in a cell of charge +1", "site": "a vacancy of O", "place": "1.8 Å into the amorphous SiO₂ from interface 2, amorphous InGaZnO₄ over amorphous SiO₂", "stack": "amorphous SiO₂ on amorphous InGaZnO₄ (model 2)", "series": ["the reactions of one O vacancy (at O100, a vacancy of O) in a stack of amorphous SiO₂ on amorphous InGaZnO₄ (model 2), by the reagent", "the step H in the O vacancy → the vacancy + H on a nearby anion, in a cell of charge +1, at the O vacancy of amorphous SiO₂ in a stack of amorphous SiO₂ on amorphous InGaZnO₄ (model 2), by its depth at interface 2, amorphous InGaZnO₄ over amorphous SiO₂"], "model": "The clean cell has 245 atoms and is 11.0 × 11.0 Å in the plane. It repeats 14 Å of amorphous InGaZnO₄ and 13 Å of amorphous SiO₂, with no vacuum. The periodic stack has 14 Å of amorphous InGaZnO₄ and 13 Å of amorphous SiO₂, with two abrupt interfaces and no hydrogen. Both glasses were melted and quenched together, with walls to keep their cations from mixing, on the learned potential NEP89, and then annealed on the learned potential PET-MAD, while a restraint kept the layers from polarising along the normal. This one was chosen from 8 that r²SCAN relaxed, by their energies, gaps, built-in fields and odd coordinations. r²SCAN aged it by keeping whichever of 280 local disturbances lowered it, and relaxed its atoms and its period at a fixed area. It is one model of many possible local structures.", "method": "Plane-wave PAW DFT in our DFT code, with waves that fade out about a cutoff of 510 eV and end at 561, the one k-point (¼, ¼, ¼) and 0.01 eV of Gaussian smearing. A model of springs sketched routes for this step, with its possible partners and the sides from which they meet. A learned potential followed those, and proposed 4 routes. The meta-GGA r²SCAN took a single point at each one's top, and relaxed the ends of the lowest 2, with all atoms free in a fixed lattice. It ran a climbing-image nudged elastic band of five inner images on 1 of them. The screened hybrid HSE06 then relaxed that route's ends and band again. The values in the double range-separated hybrid HISS are single points on HSE06's structures. A charge's periodic images are removed by this study's own solution of Komsa and Pasquarello's model for layered dielectrics. A band edge is the bulk's in the same functional, lined up by the potential in its layer. Every functional's start, top and end were solved with a search for lower electronic states. This is one step at one site of one model, and another mechanism can be lower. The energies have no vibrations, tunnelling or temperature.", "known_errors": "Against 10 measured activation energies of H₂'s reaction with dangling bonds and of the H's loss, with zero-point terms, HSE06 was 0.35 eV off on average (16% of their size). That missed our marks, but beat predicting no change between like cases. The others' mean misses were: HISS 0.36 eV (17%), r²SCAN 0.39 eV (18%). At the Si and Ge of a channel, its barriers counted from H₂ in the gas were on average 0.33 eV too low (21%), and its energies to free an H atom 0.48 eV too high (18%). Some of the measured barriers count from H₂ dissolved in the oxide, which could move that first error by 0.1 eV (6%) either way. Those are all in Si, SiGe, SiC or SiO₂, and no other material's, passivant's or step's energy was checked. In 162 cases drawn at random, a wider search from another seed found a top over 0.1 eV lower in r²SCAN for 11, by up to 1.05 eV (65% of its barrier). In 124 cases, VASP's r²SCAN barrier on the same structures differed by 0.01 eV on average (0.9%).", "conventions": "The reaction energy is the end's less the start's. Each is this route's own local minimum, with the reactants or the products side by side, and their lowest form can lie well under it. Atoms keep their numbers in the clean stack, but for added ones and the site's own H, which follow those, and z runs across the layers. Each near atom is given in one periodic image, so a bond may cross the cell's edge. An IAO charge is an atom's charge in our DFT code's intrinsic atomic orbitals. This thin cell's gap is wider than the bulk's, so it can hold a carrier on atoms that it would leave in a thick layer.", "bonds_in_HSE06": {"broken": ["In31–O101", "Si162–H246"], "formed": ["In31–Si162", "O101–H246"]}, "barrier_eV": {"HSE06": 2.21, "HISS": 2.55, "r²SCAN": 2.27}, "reverse_barrier_eV": {"HSE06": 0.38, "HISS": 0.33, "r²SCAN": 0.35}, "reaction_energy_eV": {"HSE06": 1.83, "HISS": 2.21, "r²SCAN": 1.92}, "agreement_of_the_functionals": {"spread_of_the_barrier": "0.34 eV, or 15% of HSE06's barrier", "all_give_the_reaction_energy_one_sign": true}, "paths": {"HSE06": {"distance_along_it_angstrom": [0.0, 1.01, 1.97, 2.9, 4.28, 5.82, 7.14], "uncorrected_energy_eV": [0.0, 0.13, 0.62, 2.26, 2.04, 1.99, 1.84], "lengths_angstrom": {"In31–O101": [2.29, 2.25, 2.18, 2.42, 2.71, 2.71, 2.79], "In31–Si162": [3.82, 3.63, 3.45, 3.23, 2.95, 2.85, 2.85], "In31–H246": [2.97, 2.58, 2.35, 2.3, 2.4, 2.53, 2.63], "O101–H246": [3.24, 2.84, 2.22, 1.17, 0.98, 0.97, 0.97], "Si162–H246": [1.48, 1.48, 1.49, 1.96, 2.41, 3.41, 3.94]}}, "r²SCAN": {"distance_along_it_angstrom": [0.0, 1.42, 2.72, 3.85, 4.93, 6.08, 7.13], "uncorrected_energy_eV": [0.0, 0.34, 2.32, 2.17, 2.18, 1.97, 1.94], "lengths_angstrom": {"In31–O101": [2.28, 2.2, 2.41, 2.65, 2.69, 2.73, 2.77], "In31–Si162": [3.8, 3.54, 3.22, 2.99, 2.88, 2.85, 2.87], "In31–H246": [2.89, 2.45, 2.29, 2.37, 2.47, 2.64, 2.62], "O101–H246": [3.17, 2.56, 1.16, 0.99, 0.97, 0.97, 0.98], "Si162–H246": [1.48, 1.49, 1.99, 2.4, 3.06, 3.85, 3.98]}}}, "hydrogen's_vibrations_in_r²SCAN": {"moving_atoms_with_all_others_held": ["H246"], "harmonic_modes_per_cm": {"start": [825, 915, 2180], "top": ["703i", 955, 1309], "end": [702, 1042, 3405]}, "zero_point_energy_to_add_eV": {"barrier": {"H": -0.103, "D": -0.073}, "reverse_barrier": {"H": -0.179, "D": -0.127}, "reaction_energy": {"H": 0.076, "D": 0.054}}}, "rates": {"about": "Estimates as (kT/h) exp(−barrier/kT), with any zero-point term above, and with no entropy or tunnelling. They are for atoms that already lie as at that end, so the supply of a reactant isn't in them. A barrier under 0.15 eV has none, nor has a path with no top between its ends, or an end that is held or that lies over a dip. The isotope ratio is from the harmonic partition functions of the modes above. An error of 0.1 eV is a factor of 18 at 125 °C, and of 6 at 400 °C.", "forward at 125 °C": {"log10_per_second": {"HSE06": -13.8, "HISS": -18.1, "r²SCAN": -14.5}, "spread_in_decades": 4.3, "rate_over_that_with_D_for_every_moving_H": 2.5}, "forward at 400 °C": {"log10_per_second": {"HSE06": -2.6, "HISS": -5.2, "r²SCAN": -3.1}, "spread_in_decades": 2.6, "rate_over_that_with_D_for_every_moving_H": 1.9}, "reverse at 125 °C": {"log10_per_second": {"HSE06": 10.4, "HISS": 11.0, "r²SCAN": 10.8}, "spread_in_decades": 0.6, "rate_over_that_with_D_for_every_moving_H": 4.9}, "reverse at 400 °C": {"log10_per_second": {"HSE06": 11.6, "HISS": 12.0, "r²SCAN": 11.9}, "spread_in_decades": 0.4, "rate_over_that_with_D_for_every_moving_H": 2.7}}, "electrons_in_HSE06": {"gap of amorphous InGaZnO₄, eV": 2.62, "start": {"iao_charges": {"H246": -0.21, "Si162": 1.6, "In31": 1.26, "O101": -0.9}}, "top": {"iao_charges": {"H246": 0.19, "Si162": 1.26, "In31": 1.13, "O101": -0.88}, "localised orbitals over the valence edge of amorphous InGaZnO₄": [{"eV": 1.19, "spin": "both", "filling": 1.0, "largest_shares": {"H246": 0.25, "Si162": 0.24, "O101": 0.13, "O216": 0.07}}, {"eV": 5.15, "spin": "both", "filling": 0.0, "largest_shares": {"In31": 0.13, "In39": 0.07, "H246": 0.04, "O124": 0.04}}]}, "end": {"iao_charges": {"H246": 0.41, "Si162": 1.38, "In31": 0.81, "O101": -0.78}, "localised orbitals over the valence edge of amorphous InGaZnO₄": [{"eV": 0.77, "spin": "both", "filling": 1.0, "largest_shares": {"Si162": 0.32, "In31": 0.22, "O196": 0.08, "O124": 0.08}}, {"eV": 5.37, "spin": "both", "filling": 0.0, "largest_shares": {"In31": 0.14, "Si162": 0.11, "O124": 0.03, "O114": 0.03}}]}}, "ends_in_HSE06": {"start": [{"atom": "H246", "bonds_angstrom": {"Si162": 1.477}}, {"atom": "Si162", "bonds_angstrom": {"H246": 1.477, "O114": 1.592, "O216": 1.609, "O196": 1.614}, "bond_angles_degrees": [104.0, 108.6, 109.1, 109.2, 110.6, 115.3]}, {"atom": "In31", "bonds_angstrom": {"O68": 2.069, "O124": 2.101, "O217": 2.107, "O227": 2.274, "O101": 2.294, "O198": 2.377}}, {"atom": "O101", "bonds_angstrom": {"Si161": 1.618, "In31": 2.294, "In39": 2.297}, "bond_angles_degrees": [98.2, 114.9, 146.5]}], "end": [{"atom": "H246", "bonds_angstrom": {"O101": 0.974}}, {"atom": "Si162", "bonds_angstrom": {"O216": 1.625, "O196": 1.625, "O114": 1.634, "In31": 2.853}, "bond_angles_degrees": [95.9, 96.3, 103.2, 106.1, 109.1, 142.1]}, {"atom": "In31", "bonds_angstrom": {"O124": 2.189, "O217": 2.234, "O68": 2.237, "O227": 2.322, "O198": 2.494, "Si162": 2.853}}, {"atom": "O101", "bonds_angstrom": {"H246": 0.974, "Si161": 1.664}, "bond_angles_degrees": [113.3]}]}, "near_atoms_in_HSE06_angstrom": {"start": {"H246": [-0.23, 0.91, -0.86], "O101": [-0.17, -0.77, 1.9], "Si162": [0.7, 1.05, -2.01], "In31": [1.07, 1.15, 1.8], "Si161": [-1.09, -1.83, 1.1], "O216": [1.94, 0.05, -1.8], "O124": [2.58, 0.1, 0.79], "O201": [-1.0, -1.9, -0.53], "O114": [-0.08, 0.64, -3.33], "O217": [-0.82, 2.02, 2.16], "O196": [1.36, 2.52, -2.02], "O223": [-2.7, -1.54, 1.38], "O198": [0.58, 3.0, 0.38], "Si159": [3.15, 0.05, -0.75], "O137": [-0.53, -3.31, 1.6], "Si141": [-0.81, 3.31, 1.19], "O68": [1.64, 0.46, 3.66], "O240": [-1.99, 3.32, 0.13], "Si175": [1.35, 3.72, -0.93], "O236": [1.99, -2.45, 3.21], "O227": [2.16, 2.92, 2.71], "In39": [0.4, -1.41, 4.04], "In21": [-1.8, 1.78, 4.05], "O74": [-3.55, 1.38, 3.13], "O231": [-0.74, 0.21, 5.08], "Zn53": [3.18, 1.81, 3.96]}, "top, those over 0.1 Å from the start": {"H246": [0.0, 0.0, 0.0], "O101": [-0.16, -0.71, 0.92], "Si162": [0.68, 0.9, -1.6], "In31": [1.12, 1.23, 1.58], "Si161": [-1.15, -1.98, 0.74], "O216": [2.08, 0.08, -1.82], "O124": [2.76, 0.12, 0.8], "O201": [-1.27, -2.45, -0.81], "O114": [-0.26, 0.42, -2.84], "O196": [1.18, 2.44, -1.86], "O223": [-2.68, -1.6, 1.22], "O198": [0.61, 3.26, 0.5], "Si159": [3.27, 0.04, -0.77], "Si141": [-0.82, 3.42, 1.27], "O68": [1.49, 0.42, 3.52], "O240": [-1.95, 3.47, 0.16], "In39": [0.5, -1.48, 4.26], "Zn53": [3.24, 1.69, 3.84]}, "end, those over 0.1 Å from the start": {"H246": [-1.06, -0.09, 1.83], "O101": [-0.58, -0.94, 1.84], "Si162": [0.78, 0.93, -1.5], "In31": [1.19, 1.16, 1.32], "Si161": [-1.34, -2.14, 0.97], "O216": [2.11, 0.03, -1.79], "O124": [2.93, -0.06, 0.77], "O201": [-1.17, -2.08, -0.63], "O114": [-0.29, 0.39, -2.61], "O217": [-0.78, 1.88, 2.08], "O196": [1.19, 2.46, -1.86], "O223": [-2.91, -1.86, 1.28], "O198": [0.57, 3.42, 0.48], "Si159": [3.36, -0.07, -0.8], "O137": [-0.63, -3.49, 1.51], "O68": [1.5, 0.39, 3.39], "O236": [1.86, -2.57, 3.07], "O227": [2.24, 2.8, 2.58], "Zn53": [3.28, 1.53, 3.67]}}, "run_times": ["r²SCAN relaxation in our DFT code (245 atoms): 64 s on 16 vCPUs (AMD EPYC).", "r²SCAN single point with a search for lower states in our DFT code, 4 runs (245 atoms): 119 to 234 s each on 16 vCPUs (AMD EPYC).", "sketches of the reaction's routes from a model of springs: 4 s on 2 vCPUs (AMD EPYC).", "searches for saddles and their ends with a learned potential, and not DFT (245 atoms): 87 s on one shared H100.", "r²SCAN single point in our DFT code, 4 runs (245 atoms): 51 to 66 s each on 16 vCPUs (AMD EPYC).", "r²SCAN relaxation of a reaction's end in our DFT code, 4 runs (245 atoms): 122 to 311 s each on 16 vCPUs (AMD EPYC, Intel Xeon).", "r²SCAN elastic band in our DFT code (245 atoms): 1,480 s on 16 vCPUs (AMD EPYC).", "HSE06 relaxation in our DFT code (245 atoms): 499 s on 16 vCPUs (AMD EPYC).", "HSE06 single point with a search for lower states in our DFT code, 4 runs (245 atoms): 36 to 40 s each on one H200.", "HSE06 relaxation of a reaction's end in our DFT code, 2 runs (245 atoms): 23 to 24 s each on one H200.", "HSE06 elastic band in our DFT code (245 atoms): 136 s on one H200.", "HISS single point with a search for lower states in our DFT code, 4 runs (245 atoms): 54 to 71 s each on one H200.", "r²SCAN displacements of hydrogen in our DFT code, 3 runs (245 atoms): 252 to 299 s each on 16 vCPUs (AMD EPYC)."]}